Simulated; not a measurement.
{"formula": "NaBa3RuIrO9", "space_group": "P6_3mc", "property": "magnetic ground state among collinear orders", "method": {"name": "r²SCAN", "program": "dft", "known_error": "On insulators without a U in our tests, it told rightly whether a magnet has a net moment or is an antiferromagnet in 124 of 135, missed measured ordered moments by 0.4 μB on average, and gave an order to 9 of 22 that really have none. Its competing phases and elements may have used any of our builds. Put on one zero, their energies agreed within 0.13 meV per atom in nine of ten, but about one magnetic run in fifty ended in another state."}, "notes": ["The moments are spins alone, and a site's is that within a sphere whose radius is about 0.4 of its atom's shortest bond. That holds only a third to three quarters of a 4d or 5d ion's spin.", "A label such as O1 counts that element's sites, in the structure's order.", "The values with spin–orbit coupling rest on a further run, with no atom moved and the spins started along c. All the others leave it out.", "The magnetic orders were compared without spin–orbit coupling, which is strong on Ru and Ir, and can change which is lowest."], "caution": "Some of these results are doubtful; see the notes after them.", "values": {"magnetic_order": "ferrimagnetic", "kind_of_order_is_decided_in_this_method": true, "net_moment_μB_per_formula_unit": 0.0, "site_moments_μB": {"Ru": 1.31, "Ir": -1.01, "O1": 0.21, "O2": -0.27, "O3": -0.05}, "with_spin_orbit": {"sizes_of_spin_moments_μB": {"Ru": 1.31, "Ir": 0.96, "O": {"from": 0.04, "to": 0.26}}, "net_spin_moment_μB_per_formula_unit": 0.12}, "without_it_on_the_same_k_points": {"sizes_of_spin_moments_μB": {"Ru": 1.31, "Ir": 1.01, "O": {"from": 0.05, "to": 0.27}}, "net_spin_moment_μB_per_formula_unit": 0.0}, "list_of_orders": [{"order": "the ground state's order (spins opposed in all of the Ir–Ru pairs at 2.73 Å and all at 5.66 Å)", "energy_meV_per_magnetic_atom": 0}, {"order": "spins opposed in all of the Ir–Ru pairs at 2.73 Å and 2/3 at 5.66 Å", "energy_meV_per_magnetic_atom": 6.8}, {"order": "spins opposed in all of the Ir–Ru pairs at 2.73 Å and 1/3 at 5.66 Å", "energy_meV_per_magnetic_atom": 21}, {"order": "spins opposed in all of the Ir–Ru pairs at 2.73 Å and none at 5.66 Å", "energy_meV_per_magnetic_atom": 44}]}, "structure": {"cell": {"a": 5.878, "c": 14.514}, "sites": [["Na", "2a", 0, 0, 0], ["Ba", "2a", 0, 0, 0.2477], ["Ba", "2b", "1/3", "2/3", 0.0886], ["Ba", "2b", "1/3", "2/3", 0.4129], ["Ru", "2b", "1/3", "2/3", 0.6546], ["Ir", "2b", "1/3", "2/3", 0.8425], ["O", "6c", 0.1777, 0.8223, 0.5887], ["O", "6c", 0.1784, 0.8216, 0.9117], ["O", "6c", 0.4833, 0.5167, 0.7521]], "relaxed_in": "r²SCAN", "starting_structure": "a calculated one from the Materials Project"}, "ground_state": {"method": "r²SCAN", "program": "dft", "energy_above_hull_meV_per_atom": 0}, "notes_on_the_results": {"notes": ["By their coarse meshes of k-points, the list's energies can be several meV off.", "Spins are opposed in all of the Ir–Ru pairs at 2.73 Å.", "This is the lowest state found from ten collinear starts. The list's distances and energies, per Ru or Ir atom, are from rougher runs with fewer k-points, on the structure relaxed from parallel spins. Some spins of a parallel start turned over by themselves, so there is no relaxed parallel state to compare with. The list leaves out further states, from +52 up.", "Without a U, the gap in r²SCAN of a compound with moments on an open d shell can be several times too narrow."]}}